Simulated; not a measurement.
{"formula": "TiCrRuAl", "space_group": "F-43m", "property": "magnetic ground state among collinear orders", "method": {"name": "r²SCAN", "program": "dft", "known_error": "On insulators without a U in our tests, it told rightly whether a magnet has a net moment or is an antiferromagnet in 124 of 135, missed measured ordered moments by 0.4 μB on average, and gave an order to 9 of 22 that really have none. Its competing phases and elements may have used one too. Put on one zero, their energies agreed within 0.13 meV per atom in nine of ten, but about one magnetic run in fifty ended in another state."}, "notes": ["The moments are spins alone, and a site's is that within a sphere whose radius is about 0.4 of its atom's shortest bond."], "caution": "Some of these results are doubtful; see the notes after them.", "values": {"magnetic_order": "ferromagnetic", "kind_of_order_is_decided_in_this_method": true, "net_moment_μB_per_formula_unit": 3.0, "magnetisation_T": 0.62, "site_moments_μB": {"Ti": -0.23, "Cr": 2.99, "Ru": 0.09, "Al": -0.04}, "list_of_orders": [{"order": "parallel spins", "energy_meV_per_magnetic_atom": 0}, {"order": "spins opposed in 1/4 of the Cr–Cr pairs at 4.31 Å and half at 6.10 Å", "energy_meV_per_magnetic_atom": 49}, {"order": "spins opposed in half of the Cr–Cr pairs at 4.31 Å and all at 6.10 Å", "energy_meV_per_magnetic_atom": 75}, {"order": "spins opposed in 2/3 of the Cr–Cr pairs at 4.31 Å and 1/3 at 6.10 Å", "energy_meV_per_magnetic_atom": 172}]}, "structure": {"cell": {"a": 6.101}, "sites": [["Ti", "4a", 0, 0, 0], ["Cr", "4c", 0.25, 0.25, 0.25], ["Ru", "4d", 0.75, 0.75, 0.75], ["Al", "4b", 0.5, 0.5, 0.5]], "relaxed_in": "r²SCAN", "starting_structure": "a calculated one from the Open Quantum Materials Database"}, "ground_state": {"method": "r²SCAN", "program": "dft", "energy_above_hull_meV_per_atom": 0}, "notes_on_the_results": {"notes": ["By their coarse meshes of k-points, the list's energies can be several meV off.", "This is the lowest state found from six collinear starts. The list's distances and energies, per Cr, are from rougher runs with fewer k-points, on the structure relaxed from parallel spins. With the two compared states relaxed and with the full k-points, the best other state of short period (spins opposed in half of the pairs at 4.31 Å and all at 6.10 Å) lies 74 meV per Cr higher. An order that turns over less often, as with two layers up and two down, or unevenly, as with one spin in four, lies closer to parallel spins, at +49 meV per Cr in the rougher runs, but isn't counted as the best other state. The list leaves out further states, from +208 up.", "Calculated moments can open a gap as narrow as this crystal's in one that is really a metal, as r²SCAN's do in TaSe₂, though a real gap may also be wider."]}}